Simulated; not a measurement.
{"formula": "SrMgCr(PO4)2", "space_group": "P-1", "property": "dielectric response", "method": {"name": "r²SCAN+U (U = 1 eV on Cr) finite displacements for the vibrations and the Born charges, by forces and Berry phases, and HSE06 perturbation theory for the electronic permittivity, at 0 K, in its magnetic order", "program": "dft", "known_error": "In our tests of this method on magnetic insulators in which HSE06 gave a value, most of them with a U, the electronic permittivity was typically 5% from the measured one (12 crystals, whose mean errors reached 10%), and the static one typically 7% (15, many measured at room temperature, whose mean errors reached 21%)."}, "notes": ["Perturbation theory here doesn't take r²SCAN with spin, so the electronic permittivity is HSE06's, on the same structure.", "The indices and the reflectance, at normal incidence, hold well below the gap and above the vibrations, and the polarisability is by Clausius and Mossotti's relation. A single permittivity is a mean over directions, and the single index and the reflectance follow from the mean electronic permittivity. The principal indices are listed lowest first, and the birefringence is their spread.", "Tensors have x along a and y in the plane of a and b, and a Born tensor is that of the atom at its site's listed position, with a row for each direction of the field. An element's sites are numbered in the structure's order.", "The listed frequencies are harmonic, at Γ and transverse, with each degenerate set given once. Stability away from Γ wasn't calculated.", "The remaining notes are on the crystal's structure and ground state.", "In our tests on oxides, the gap in r²SCAN with a U missed measured ones by 0.5 eV on average, and was about as often too wide as too narrow.", "r²SCAN+U can choose the wrong magnetic order, or give one to a crystal that really has none."], "values": {"static_permittivity": 9.37, "electronic_permittivity": 2.85, "ionic_permittivity": 6.52, "refractive_index": 1.69, "principal_refractive_indices": [1.67, 1.69, 1.704], "birefringence": 0.033, "reflectance_below_the_gap": 0.065, "electronic_polarisability_Å3_per_formula_unit": 14.0, "static_permittivity_tensor": [[11.0, -0.77, -2.56], [-0.77, 7.95, 0.05], [-2.56, 0.05, 9.19]], "electronic_permittivity_tensor": [[2.88, 0, 0.03], [0, 2.83, -0.03], [0.03, -0.03, 2.83]], "born_charges_e": [{"site": "Sr", "mean": 2.63, "tensor": [[2.4, 0.08, 0.03], [0.07, 2.55, 0.08], [0.13, 0, 2.93]]}, {"site": "Mg", "mean": 2.22, "tensor": [[2.4, -0.13, 0], [-0.05, 2.38, 0.15], [-0.1, 0.09, 1.89]]}, {"site": "Cr", "mean": 2.12, "tensor": [[2.1, 0.25, 0.13], [0.22, 2.05, -0.34], [0.21, -0.09, 2.21]]}, {"site": "P1", "mean": 3.45, "tensor": [[3.35, 0.03, 0.17], [-0.21, 3.78, 0.2], [-0.03, -0.28, 3.2]]}, {"site": "P2", "mean": 3.45, "tensor": [[3.84, 0.3, 0.29], [0.28, 3.11, -0.17], [0.02, -0.32, 3.41]]}, {"site": "O1", "mean": -1.76, "tensor": [[-2.15, -0.45, 0.41], [-0.37, -1.57, 0.46], [0.37, 0.43, -1.57]]}, {"site": "O2", "mean": -1.68, "tensor": [[-1.41, -0.07, -0.03], [0.01, -1.61, -0.7], [0.1, -0.53, -2.03]]}, {"site": "O3", "mean": -1.7, "tensor": [[-2.32, -0.23, 0.15], [-0.25, -1.38, -0.12], [0.22, 0, -1.4]]}, {"site": "O4", "mean": -1.78, "tensor": [[-1.16, -0.05, 0.12], [-0.01, -2.62, 0.27], [0.1, 0.3, -1.55]]}, {"site": "O5", "mean": -1.69, "tensor": [[-1.39, -0.09, -0.19], [-0.09, -1.32, 0.4], [-0.16, 0.46, -2.35]]}, {"site": "O6", "mean": -1.77, "tensor": [[-1.85, 0.14, -0.53], [0.18, -1.59, 0.15], [-0.6, 0.28, -1.85]]}, {"site": "O7", "mean": -1.75, "tensor": [[-2.22, 0.27, -0.32], [0.23, -1.72, 0.02], [-0.22, 0.03, -1.29]]}, {"site": "O8", "mean": -1.74, "tensor": [[-1.58, -0.04, -0.24], [-0.02, -2.05, -0.39], [-0.05, -0.38, -1.6]]}], "infrared_active_frequencies_cm-1": [80, 97, 133, 160, 174, 182, 192, 212, 218, 226, 237, 260, 267, 291, 305, 344, 353, 387, 425, 446, 479, 502, 552, 564, 574, 584, 612, 647, 904, 943, 956, 970, 1000, 1050, 1077, 1106], "permittivity_that_each_adds": [0.73, 1.48, 0.44, 0.28, 0.56, 0.08, 0.07, 0.06, 0.46, 0.08, 0.26, 0.08, 0.07, 0.28, 0.28, 0.04, 0.19, 0.11, 0.02, 0.02, 0.02, 0.01, 0.03, 0.1, 0.07, 0.06, 0.05, 0.03, 0.05, 0.08, 0.02, 0.08, 0.1, 0.08, 0.07, 0.07], "other_optical_frequencies_cm-1": [84, 108, 111, 140, 149, 159, 167, 174, 186, 196, 210, 220, 231, 235, 260, 268, 308, 324, 330, 350, 376, 417, 445, 474, 488, 560, 571, 587, 592, 616, 644, 897, 949, 956, 1004, 1014, 1052, 1074, 1153], "highest_polar_longitudinal_frequency_cm-1": 1175}, "structure": {"cell": {"a": 5.649, "b": 6.592, "c": 9.251, "alpha": 109.32, "beta": 102.17, "gamma": 98.69}, "sites": [["Sr", "2i", 0.2341, 0.2033, 0.4415], ["Mg", "2i", 0.5052, 0.4187, 0.1485], ["Cr", "2i", 0.1392, 0.8537, 0.0441], ["P", "2i", 0.1165, 0.5781, 0.2614], ["P", "2i", 0.3402, 0.0246, 0.7951], ["O", "2i", 0.121, 0.9311, 0.8486], ["O", "2i", 0.1303, 0.411, 0.0997], ["O", "2i", 0.1352, 0.4777, 0.7043], ["O", "2i", 0.1593, 0.8086, 0.2539], ["O", "2i", 0.2488, 0.9895, 0.6208], ["O", "2i", 0.3407, 0.5581, 0.3797], ["O", "2i", 0.4544, 0.1069, 0.1773], ["O", "2i", 0.4554, 0.2731, 0.904]], "relaxed_in": "r²SCAN+U (U = 1 eV on Cr)", "starting_structure": "a calculated one from the Materials Project"}, "ground_state": {"method": "r²SCAN+U", "program": "dft", "energy_above_hull_meV_per_atom": 30, "magnetic_order": "antiferromagnetic"}, "notes_on_the_results": {"notes": ["Of the 6.52 that the ions add to the mean permittivity, 1.48 comes from the vibration at 97 cm⁻¹ (kinetic energy 66% Sr and 20% O), 0.73 from that at 80 cm⁻¹ (54% O, 21% Mg and 11% Sr) and 0.56 from that at 174 cm⁻¹ (56% Sr and 26% O). The polar vibrations' mean frequency, weighted by what each adds and taken over inverse squares, is 135 cm⁻¹.", "The lowest optical vibration's kinetic energy is 54% O, 21% Mg and 11% Sr, and the highest one's 57% O and 43% P.", "The structure's symmetry forbids piezoelectricity.", "For comparison, the crystal was relaxed again and calculated wholly in PBEsol, with a U of 2.8 eV on Cr. Its volume there is 0.4% smaller. Its gap on the k-mesh is then 2.75 eV. That gives a mean electronic permittivity of 3.15 and a static one of 9.76, with the lowest vibration at 82 cm⁻¹. That relaxation, and any run in PBEsol with phonons or Berry phases, count in this record's times, but not in its values."]}, "run_times": {"this_property": ["r²SCAN+U finite-difference Γ-point phonons with their ground state (26 atoms, 60 k-points, spin-polarised): 35 min on 16 vCPUs (AMD EPYC).", "r²SCAN+U single point with Berry-phase polarisation, 79 runs (26 atoms, 100 k-points, spin-polarised): 29 to 53 s each on 16 vCPUs (AMD EPYC), summing to 55 min.", "HSE06 single point (26 atoms, 18 k-points, spin-polarised): 5.8 min on 16 vCPUs (AMD EPYC).", "HSE06 DFPT permittivity and Born charges with their ground state (26 atoms, 18 k-points, further k-points of its own for the field's response, spin-polarised): 6.3 min on 32 vCPUs (AMD EPYC).", "PBEsol+U single point, 3 runs (26 atoms, spin-polarised): from 16 s (36 k-points) to 38 s (140 k-points) on 16 vCPUs (AMD EPYC), summing to 71 s.", "PBEsol+U search for the lowest filling of the orbitals (26 atoms, 12 k-points, spin-polarised, light settings): 23 s on 4 vCPUs (AMD EPYC).", "PBEsol+U relaxation (26 atoms, 36 k-points, spin-polarised, 6 steps): 37 s on 16 vCPUs (AMD EPYC).", "PBEsol+U single point with band energies, 2 runs (26 atoms, 140 k-points, spin-polarised): 40 s (bands at 15 k-points) and 90 s (bands at 140 k-points) on 16 vCPUs (AMD EPYC).", "PBEsol+U DFPT Γ-point phonons, permittivity and Born charges with their ground state (26 atoms, 60 k-points, further k-points of its own for the field's response, spin-polarised): 5.6 min on 16 vCPUs (AMD EPYC).", "Together these used 31 vCPU-hours."]}}